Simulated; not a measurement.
{"formula": "RbZnBe3F9", "space_group": "P-6c2", "property": "point defect", "of": {"defect": "Al on Zn's site"}, "method": {"name": "r²SCAN supercell at one k-point, searched from several starting structures in PBEsol, relaxed in VASP, given its energies by single points in our DFT code, corrected for its size, and set against HSE06's band edges", "program": "VASP 6.6.1 for the supercells' structures, with our DFT code for their energies, our DFT code for the band edges and the permittivity, and pydefect 0.10.1 for the correction", "known_error": "Twenty donors' levels were 0.15 eV from measured ones on average, but the seven deeper than 0.1 eV were 0.4 off and the worst 1.4; formation energies were 0.5 eV off for Schottky and Frenkel pairs, nearly all in halides, and a like calculation of neutral oxygen vacancies was 0.8 eV off. All those tests but the oxygen vacancies' had VASP's energies for the supercells, and not our DFT code's. The cells weren't relaxed again in our DFT code, which would usually change the energies only slightly."}, "notes": ["Charges from +1 to −1 were calculated, in a supercell of 84 atoms whose images lie 9.7 Å apart. There, at one mean-value k-point, away from Γ, VASP relaxed eleven defect structures with PBEsol, and then, with r²SCAN, the best at each charge that the defect held. A relaxation stops, often at its first step in the second functional, once it is predicted to gain under 4 meV more in the first or 8 meV in the second, and that gain is counted. One that runs out of steps may have up to 50 meV left. The size correction (after Kumagai and Oba) uses a static permittivity of 4.3 to 5.1 by axis.", "The remaining notes are on the crystal's structure and ground state.", "The gap of a halide in r²SCAN is typically 25 to 35% too narrow, by our tests."], "caution": "Some of these results are doubtful; see the notes after them.", "values": {"host_band_gap_eV": 8.8, "stable_charges": [1], "further_charges_may_be_stable": true, "transition_levels": [], "formation_energy_with_fermi_level_at_valence_band_top_eV": {"+1": -5.09}, "formation_energy_with_fermi_level_in_mid_gap_eV": -0.69, "growth_for_these_energies": {"favours_the_defect": "most", "chemical_potentials_from_elements_at_0_K_eV": {"Al": -3.61, "Zn": 0.0}, "in_equilibrium_with": ["elemental Zn", "solid BeF₂ from the Materials Project", "solid RbBe₂F₅ from the Materials Project", "solid RbZnAlF₆ (structure by analogy)"]}}, "structure": {"cell": {"a": 6.675, "c": 9.674}, "sites": [["Rb", "2a", 0, 0, 0], ["Zn", "2c", "1/3", "2/3", 0], ["Be", "6k", 0.4561, 0.0559, 0.25], ["F", "6k", 0.4249, 0.2766, 0.25], ["F", "12l", 0.0817, 0.4213, 0.1192]], "relaxed_in": "r²SCAN", "starting_structure": "a calculated one from the Materials Project"}, "ground_state": {"method": "r²SCAN", "program": "our DFT code", "energy_above_hull_meV_per_atom": 0, "magnetic_order": "none"}, "notes_on_the_results": {"notes": ["Aligned by the mean electrostatic potential, HSE06's valence-band top lies 1.43 eV below r²SCAN's, and its conduction-band bottom 0.39 eV above r²SCAN's, whose gap is 6.98 eV with the supercell's settings. Unless it is said below, a deep level stays put while those edges move, so its depth changes by that edge's shift.", "The formation energies and levels are from single points in our DFT code with r²SCAN, at the same k-point, on the structures that VASP relaxed: the perfect cell's and the defect's at charges of +1, 0 and −1, and also as the trapped electron distorts it. The elements' energies are our DFT code's too, as the chemical potentials are. The structures, the spins, the orbitals that decide which states count and the relaxation that follows a capture are VASP's. So are r²SCAN's own gap and band edges above.", "At a charge of +1, it has 6 F at 1.82 Å, where Zn had 6 F at 2.02 Å. At a charge of −1, it has 6 F at 1.80 Å, where Zn had 6 F at 2.02 Å, and 12 F atoms have moved 0.8 to 0.9 Å off their sites.", "The following capture's numbers are only for information, and aren't settled, since the energy of one of its two charges isn't. At a charge of −1 the defect can capture a hole from the valence-band top, which frees 7.63 eV. The atoms then move, by 9.4 amu^½ Å in mass-weighted distance, and give 2.40 eV to phonons, so the emission peaks at 5.23 eV. Of that relaxation, 0.60 eV is the correction for the cell's size, mostly for the ions' polarisation beyond it. The motion and its forces are only those within the cell. By the forces that set off that motion, the phonons' mean energy is 37 meV, and so the Huang–Rhys factor is 65. That makes the band 0.70 eV wide at half its height in the cold, and 0.90 eV at 300 K. The two states' parabolas cross 2.8 eV up, which is the classical barrier to capture without light. Any error in HSE06's gap passes into these energies. This capture is at the level (0/−1), 7.63 eV above the valence-band top and 1.17 eV below the conduction-band bottom. That isn't among the levels above, since the state at a charge of 0 misses being stable by 0.28 eV where it comes nearest. In that state, with one unpaired electron and 65% of the atoms' spin on one Zn, it has 6 F at 1.81 Å, where Zn had 6 F at 2.02 Å.", "At a charge of −1, but for the move of the conduction-band bottom to HSE06's, electrons are bound hardly more deeply than in the perfect crystal, if at all, and may lie on the host. So that charge isn't counted. Whether a charge more negative than +1 is stable isn't known, since that turns on an energy that this method can't give.", "These numbers aren't settled, and are only for information. With the Fermi level at the valence-band top, the formation energy came out at 3.10 eV at a charge of 0 and 10.73 eV at −1. Counted from the valence-band top, the runs put the level (+1/−1) at 7.91 eV.", "F₂ is taken as no richer than at 1000 K and 1 bar, and all else is at 0 K. With the Fermi level less than 5.09 eV above the valence-band top its energy is below zero, so it would form until it had pushed the Fermi level back.", "Only the nearest neighbours are listed, so longer bonds may be left out. HSE06 often makes so wide a gap too narrow, by a few tenths of an eV or, in the widest, by over 2 eV, so levels may lie further from one edge or both than is given, and one just inside the true gap may be missed. The edges' error also passes into the formation energies of charged states, and of those with a shallow or localised carrier."]}, "run_times": {"this_property": ["Our DFT code, r²SCAN single point (28 atoms, 48 k-points): 18 s on 4 vCPUs (Intel Xeon).", "Our DFT code, HSE06 single point with band energies (28 atoms, 18 k-points, bands at 1 k-point): 59 s on 16 vCPUs (Intel Xeon).", "Our DFT code, r²SCAN single point with band energies (28 atoms, 75 k-points, bands at 4 k-points): 26 s on 4 vCPUs (Intel Xeon).", "Our DFT code, r²SCAN DFPT Γ-point phonons, permittivity and Born charges with their ground state (28 atoms, 48 k-points, further k-points of its own for the field's response): 1.8 min on 16 vCPUs (Intel Xeon).", "pydefect, finite-size charge corrections, 15 runs: 2 to 5 s each on 4 vCPUs, summing to 45 s.", "Our DFT code, r²SCAN single point, 5 runs (84 atoms, 1 k-point): from 18 s (charged cell) to 43 s (spin-polarised) on 4 vCPUs (Intel Xeon), summing to 2.2 min.", "Our DFT code, r²SCAN single point with band energies (28 atoms, 75 k-points, bands at 13 k-points): 54 s on 4 vCPUs (Intel Xeon).", "Its runs, timed or not, include those on the perfect crystal, and any on an element, but not those behind its hull of competing phases."]}}